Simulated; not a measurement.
{"formula": "BaHgPaCl6", "space_group": "P-31c", "property": "Bader charges", "method": {"name": "r²SCAN+rVV10, with Bader's analysis of the density", "program": "our DFT code", "known_error": "In our tests on over 100 crystals, our DFT code's and VASP's mean charges of an element differed by 0.01 e in the median, and by about 0.3 e at most, in perchlorates, where our DFT code's match a calculation with all the electrons."}, "notes": ["A Bader charge is not an oxidation state: in a salt it's usually smaller, and in an alloy it also counts how the atoms share the space.", "Our own script averages the atoms' charges, and gives any maximum of the density on a bond between two like atoms of a non-metal or metalloid to those atoms.", "The values leave out spin–orbit coupling.", "The remaining notes are on the crystal's structure and ground state.", "Few compounds of Pa have been made, so a missing competing phase is likelier than usual.", "A partly filled 5f shell has several states in r²SCAN, and a calculation can end in one that is up to 0.1 eV per atom above the lowest, with another gap and another ranking of the magnetic orders.", "r²SCAN puts the filled 5f levels of protactinium too high and the empty ones too low, so the real gap may be much wider than r²SCAN's, as it was by 1.5 to 2 eV in our tests of three dioxides.", "With spin–orbit coupling a gap in r²SCAN+rVV10 is usually too narrow, so it needn't be nearer the real one than the gap without.", "r²SCAN+rVV10 can choose the wrong magnetic order, or give one to a crystal that really has none."], "caution": "The crystal's structure or ground state is in some doubt; see the notes after the results.", "values": {"mean_charges_e": {"Ba": 1.65, "Hg": 0.03, "Pa": 2.49, "Cl": -0.69}, "mean_basin_volumes_Å3": {"Ba": 29.2, "Hg": 44.6, "Pa": 19.8, "Cl": 35.9}}, "structure": {"cell": {"a": 7.845, "c": 12.577}, "sites": [["Ba", "2c", "1/3", "2/3", 0.25], ["Hg", "2b", 0, 0, 0], ["Pa", "2d", "2/3", "1/3", 0.25], ["Cl", "12i", 0.0407, 0.4084, 0.6288]], "relaxed_in": "r²SCAN+rVV10", "starting_structure": "a calculated one from the Alexandria database"}, "ground_state": {"method": "r²SCAN+rVV10", "program": "our DFT code", "energy_above_hull_meV_per_atom": 146, "magnetic_order": "ferromagnetic", "kind_of_order_is_decided_in_this_method": false}, "notes_on_the_results": {"notes": ["The basins leave out 8% of the cell, where the density is under 0.001 electrons per bohr³.", "The remaining notes are on the crystal's structure and ground state.", "The crystal's relaxation moved far from the starting structure.", "The crystal's strongest bonds, judged by their lengths, formed layers before its relaxation, and now form a three-dimensional network.", "The ground state's moments on protactinium are the spins alone, without the orbital moments that spin–orbit coupling brings. The real moments on protactinium, and their order, may be quite different, or they may vanish.", "The magnetic order is undecided, since the lowest states are too close to rank with confidence. The spins lie 7.7 Å or more apart and hardly couple, so they would be paramagnetic at all but the lowest temperatures."]}, "run_times": {"this_property": ["Our DFT code, r²SCAN+rVV10 single point with Bader charges (18 atoms, 75 k-points, spin-polarised): 42 s on 16 vCPUs (Intel Xeon)."]}}